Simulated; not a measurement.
{"formula": "C13H14O3S2", "space_group": "P2_1", "property": "relaxed structure and formation energy", "method": {"name": "r²SCAN+rVV10", "program": "dft", "known_error": "On molecular and organic crystals with hydrogen in our tests, none with a Hubbard U, it put 14 formation energies 0.1 eV per atom below their measured enthalpies, and made volumes 5% too small, on average. Its competing phases and elements may have used any of our builds. Put on one zero, their energies agreed within 0.13 meV per atom in nine of ten, but about one magnetic run in fifty ended in another state."}, "notes": ["The hull is built from a list of measured and predicted phases of these elements, in the same method. Most of those were relaxed by a learned potential and then loosely by DFT, which in a few left the potential's cell as it was.", "The formation energy leaves out zero-point energy, which matters with so much hydrogen.", "The cohesive energy is relative to free atoms, and not to free molecules.", "An organic compound can lie far above the hull and still keep, since its bonds change only over high barriers.", "The groups are judged by their atoms' distances, and leave out bonds to metals.", "A label such as C1 counts that element's sites, in the structure's order.", "The formation energy is relative to graphite, H₂ molecules, O₂ molecules and orthorhombic S₈.", "Our list of phases has no other structure of this formula, so none was compared.", "In a crystal of molecules, the gap in r²SCAN+rVV10 was typically 35 to 45% narrower than by G₀W₀ in our tests."], "values": {"formation_energy_eV_per_atom": -0.188, "energy_above_hull_meV_per_atom": 193, "cohesive_energy_eV_per_atom": 4.8, "band_gap_eV": 3.53, "gap_is_direct": false, "least_direct_gap_eV": 3.56, "density_g_per_cm3": 1.46, "volume_Å3_per_atom": 10.01, "magnetic_order": "none", "covalent_groups_of_non_metals_per_formula_unit": {"C13H14O3S2": 1}, "dimensions_of_bonding": 0, "is_polar": true, "nearest_neighbours_Å": {"C–H": 1.08, "C–C": 1.37, "O–S": 1.43, "C–O": 1.46, "C–S": 1.71}, "neighbours": {"C1 and C9": "2 C at 1.37 to 1.49 Å (121 to 128° apart) and 1 S at 1.73 to 1.75 Å", "C2, C3, C4, C8, C12 and C13": "1 H at 1.08 to 1.09 Å and 2 C at 1.37 to 1.42 Å (C–C–C 113 to 121°)", "C5": "2 H at 1.09 Å (106° apart) and 2 C at 1.49 and 1.51 Å (C–C–C 115°)", "C6": "2 H at 1.09 Å (110° apart), 1 O at 1.46 Å and 1 C at 1.51 Å (O–C–C 109°)", "C7": "3 C (2 at 1.40 and 1 at 1.50 Å)", "C10": "3 H at 1.09 Å and 1 C at 1.50 Å", "C11": "1 H at 1.08 Å, 1 C at 1.37 Å and 1 S at 1.71 Å (C–C–S 111°)", "H1, H2, H3, H4, H5, H6, H7, H8, H9, H10, H11, H12, H13 and H14": "1 C at 1.08 to 1.09 Å", "O1": "1 C at 1.46 Å and 1 S at 1.59 Å (C–O–S 115°)", "O2 and O3": "1 S at 1.43 to 1.44 Å", "S1": "3 O (1 at 1.43, 1 at 1.44 and 1 at 1.59 Å) and 1 C at 1.75 Å", "S2": "2 C at 1.71 and 1.73 Å (93° apart)"}, "lowest_mixture_of_other_formulas": [{"formula": "C", "share_of_atoms": 0.344}, {"formula": "CH4", "space_group": "I-43m", "share_of_atoms": 0.312, "formation_energy_eV_per_atom": -0.258, "structure_is_from": "the Materials Project"}, {"formula": "H2O", "space_group": "R-3", "share_of_atoms": 0.281, "formation_energy_eV_per_atom": -1.067, "structure_is_from": "the Materials Project"}, {"formula": "S", "share_of_atoms": 0.062}], "energy_above_that_mixture_meV_per_atom": 193}, "structure": {"cell": {"a": 8.469, "b": 5.902, "c": 12.976, "beta": 99.17}, "sites": [["C", "2a", 0.0396, 0, 0.3187], ["C", "2a", 0.0572, 0.2089, 0.3689], ["C", "2a", 0.0693, 0.7945, 0.587], ["C", "2a", 0.1022, 0.3764, 0.6878], ["C", "2a", 0.1527, 0.2531, 0.0086], ["C", "2a", 0.1903, 0.2077, 0.1246], ["C", "2a", 0.2122, 0.6741, 0.5916], ["C", "2a", 0.2265, 0.4639, 0.6423], ["C", "2a", 0.2613, 0.1409, 0.9441], ["C", "2a", 0.3479, 0.7674, 0.5435], ["C", "2a", 0.3878, 0.8785, 0.8314], ["C", "2a", 0.3954, 0.2296, 0.9123], ["C", "2a", 0.4676, 0.0802, 0.8481], ["H", "2a", 0.0278, 0.2114, 0.9799], ["H", "2a", 0.0566, 0.9577, 0.5482], ["H", "2a", 0.1141, 0.2139, 0.7272], ["H", "2a", 0.1134, 0.3089, 0.1664], ["H", "2a", 0.1677, 0.3032, 0.3731], ["H", "2a", 0.164, 0.4365, 0.9996], ["H", "2a", 0.3149, 0.2433, 0.1549], ["H", "2a", 0.3375, 0.3696, 0.6475], ["H", "2a", 0.3264, 0.9428, 0.519], ["H", "2a", 0.3647, 0.6695, 0.4744], ["H", "2a", 0.4155, 0.734, 0.7865], ["H", "2a", 0.4396, 0.398, 0.9344], ["H", "2a", 0.4261, 0.6191, 0.1848], ["H", "2a", 0.4602, 0.757, 0.5979], ["O", "2a", 0.1606, 0.9682, 0.143], ["O", "2a", 0.1839, 0.648, 0.2566], ["O", "2a", 0.345, 0.9929, 0.309], ["S", "2a", 0.1974, 0.8901, 0.2616], ["S", "2a", 0.2254, 0.8713, 0.8946]], "relaxed_in": "r²SCAN+rVV10", "before_relaxation": {"source": "a measured one from the Crystallography Open Database", "space_group": "P2_1", "cell": {"a": 8.613, "b": 5.996, "c": 13.128, "beta": 97.94}, "sites": [["C", "2a", 0.0366, 0, 0.3155], ["C", "2a", 0.0527, 0.2016, 0.3665], ["C", "2a", 0.0732, 0.784, 0.588], ["C", "2a", 0.1017, 0.3763, 0.6907], ["C", "2a", 0.1556, 0.2576, 0.0105], ["C", "2a", 0.1919, 0.2128, 0.1235], ["C", "2a", 0.2126, 0.6632, 0.5926], ["C", "2a", 0.2247, 0.4585, 0.6446], ["C", "2a", 0.2621, 0.1436, 0.9448], ["C", "2a", 0.3486, 0.7523, 0.545], ["C", "2a", 0.3827, 0.8855, 0.8324], ["C", "2a", 0.3976, 0.2384, 0.911], ["C", "2a", 0.4623, 0.079, 0.8466], ["H", "2a", 0.0465, 0.21, 0.987], ["H", "2a", 0.0638, 0.9237, 0.5535], ["H", "2a", 0.111, 0.2377, 0.7261], ["H", "2a", 0.1265, 0.3092, 0.1617], ["H", "2a", 0.1479, 0.2833, 0.3707], ["H", "2a", 0.1611, 0.4205, 0.9993], ["H", "2a", 0.3035, 0.2461, 0.1477], ["H", "2a", 0.319, 0.3749, 0.6482], ["H", "2a", 0.3336, 0.9121, 0.5313], ["H", "2a", 0.3554, 0.6738, 0.4803], ["H", "2a", 0.4116, 0.7659, 0.7915], ["H", "2a", 0.4385, 0.3828, 0.9282], ["H", "2a", 0.4458, 0.6081, 0.1837], ["H", "2a", 0.4457, 0.7292, 0.5922], ["O", "2a", 0.1591, 0.9778, 0.142], ["O", "2a", 0.1803, 0.659, 0.2505], ["O", "2a", 0.3358, 0.9942, 0.3041], ["S", "2a", 0.1933, 0.8954, 0.2571], ["S", "2a", 0.2245, 0.8815, 0.8967]]}}, "measured": ["Measured at 113 K: a = 8.613 Å, b = 5.996 Å, c = 13.128 Å and β = 97.94° (Liang et al., Acta Crystallographica E, 2011; COD 2230602). The relaxed volume is 4.6% smaller. In the measured cell, the relaxed fractional coordinates put every atom but H within 0.11 Å of its measured place, and every H within 0.26 Å. A measured place of H is often rough, above all where it was found with X-rays, which hardly see H and put it too near the atom that it is bonded to."], "notes_on_the_results": {"notes": ["DFT reaches this structure both by itself and after a learned potential has taken the relaxation's first steps. No distortion of lower symmetry was looked for, except any that an order of spins or orbitals brings, so the crystal may be unstable against one.", "The strongest bonds, judged by their lengths, form separate C₁₃H₁₄O₃S₂ groups, and the shortest contact between those is H–H at 2.29 Å. Between atoms other than H it is C–O at 3.12 Å.", "No moments survive from a start with parallel spins.", "The band gap is indirect, from the zone-boundary point k = (0.5, 0, −0.5) to Γ. The least direct gap lies at the zone-boundary point k = (0.5, 0, 0). Here k is in the reciprocal axes of the conventional cell."]}, "run_times": {"relaxation_and_ground_state": ["The learned potential PET-MAD, first guess at the structure, which DFT may not use (64 atoms): 51 s on 4 vCPUs (AMD EPYC).", "r²SCAN+rVV10 single point, 2 runs (64 atoms, 18 k-points, spin-polarised): 14 to 16 s each on 16 vCPUs (AMD EPYC).", "r²SCAN+rVV10 relaxation, 3 runs (64 atoms): from 22 s (12 k-points, 14 steps) to 55 s (72 k-points, 2 steps) on 16 vCPUs, summing to 1.9 min.", "r²SCAN+rVV10 single point with band energies, 3 runs (64 atoms, 18 k-points): from 14 s (bands at 11 k-points) to 24 s (bands at 37 k-points) on 16 vCPUs (AMD EPYC), summing to 59 s.", "Together these used 57 vCPU-minutes."]}}